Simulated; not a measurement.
{"formula": "K2URuO6", "space_group": "Fm-3m", "property": "band gap", "method": {"name": "HSE06, without phonons or spin–orbit coupling", "program": "dft", "known_error": "In our one test on a magnet of a 4d or 5d metal HSE06's gap was about 2 eV wider than the measured one, and in 44 magnetic insulators of 3d metals it missed by 0.7 eV on average."}, "notes": ["Whether the gap is direct is judged in the zone of the magnetic cell, which is twice as large as the crystal's primitive cell and folds its bands.", "Spin–orbit coupling, which is left out, may narrow this gap, as it does those of UO₃'s forms by 0.4 to 1.0 eV (Wei et al., 2025).", "Without it, HSE06's gaps for four of those are 0.3 to 1.3 eV wider than the measured ones.", "HSE06 with spin–orbit coupling isn't set up here for magnets.", "The remaining notes are on the crystal's structure and ground state.", "Without a U, r²SCAN can turn an insulating oxide or halide with moments into a metal.", "The magnetic orders were compared without spin–orbit coupling, which is strong on Ru, and can change which is lowest.", "r²SCAN can give a metal moments that are too large, or that the real one lacks, and can choose the wrong order."], "caution": "Some of these results are doubtful; see the notes after them.", "structure": {"cell": {"a": 8.151}, "sites": [["K", "8c", 0.25, 0.25, 0.25], ["U", "4a", 0, 0, 0], ["Ru", "4b", 0.5, 0.5, 0.5], ["O", "24e", 0.2562, 0, 0]], "relaxed_in": "r²SCAN", "starting_structure": "a calculated one from the Alexandria database"}, "values": {"band_gap_eV": 0.92, "gap_type": "indirect", "least_direct_gap_eV": 1.33, "band_gap_with_spin_orbit_eV": null}, "ground_state": {"method": "r²SCAN", "program": "dft", "energy_above_hull_meV_per_atom": 21, "band_gap_eV": 0.0, "band_gap_with_spin_orbit_eV": 0.0, "magnetic_order": "antiferromagnetic"}, "notes_on_the_results": {"notes": ["HSE06 can hold up moments and open a false gap in a compound of a 4d or 5d metal that is really a metal, as many ruthenates and molybdates are.", "The structure was relaxed as a metal's, since r²SCAN leaves it no gap.", "The remaining notes are on the crystal's structure and ground state.", "The Ru ions lie on a symmetry axis and, by a rough count from the net moment, may have their d level partly filled. Uniform strains that split it led to no clearly lower state, but no run started from a Jahn–Teller distortion that alternates from ion to ion. So r²SCAN could have missed a gap that needs such a distortion, or an order of the orbitals or charges.", "In its magnetic order, a distortion shifts atoms by up to 0.05 Å, which is averaged out in the structure that is given."]}, "run_times": {"this_property": ["HSE06 single point with band energies (20 atoms, 64 k-points, bands at 4 k-points, spin-polarised): 6.7 min on 16 vCPUs (Intel Xeon).", "HSE06 single point with band energies (20 atoms, 64 k-points, bands at 4 k-points, spin-polarised): 6.5 min on 32 vCPUs (Intel Xeon).", "PBEsol+U single point, 2 runs (20 atoms, 8 k-points, spin-polarised): 10 to 14 s each on 4 vCPUs (Intel Xeon).", "PBEsol+U search for the lowest filling of the orbitals (20 atoms, 8 k-points, spin-polarised, light settings): 50 s on 4 vCPUs (Intel Xeon).", "Together these used 5.3 vCPU-hours."]}}